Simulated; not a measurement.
{"formula": "EuOF", "space_group": "R-3m", "property": "phonon spectrum", "method": {"name": "harmonic phonons by finite displacements in r²SCAN", "program": "The DFT code for the forces and phonopy 4.13 for the interpolation, with our own scripts for the force constants and sums", "known_error": "In our tests of r²SCAN on magnetic insulators, mostly with a U, the highest optical frequency at Γ, without any longitudinal shift, was typically 1% from the measured one and at worst 35% (17 crystals), and the entropy, which lacks the spins' part, up to 22% too low (4)."}, "notes": ["The force constants are from frozen waves at 4 distinct wavevectors, on a superlattice that is at least 7 Å across.", "The LO–TO splitting is from Born charges and ε∞ found by perturbation theory with PBEsol+U, on the crystal as relaxed in PBEsol+U, with a U of 8.8 eV on Eu, so the longitudinal modes and the highest frequency are less sure than the rest.", "The optical frequencies at Γ are without the shift of the longitudinal modes.", "On a superlattice under 10 Å across the displacements may be off by 5% or more, since it has few of the long waves on which they rest.", "The sums over the modes are given whether or not the crystal survives to each temperature, and leave out anharmonicity, thermal expansion and the spins' part.", "An instability between the calculated wavevectors could be missed, as could a weak one to a uniform strain.", "The Debye temperature is that of a Debye spectrum with the same mean frequency, and can lie far from the usual one, which rests on the sound waves.", "The dispersion's lines are in the reciprocal axes of the conventional cell, and run from Γ up to the wave that doubles the primitive cell. A point with * is interpolated, which is least sure for the lowest branches, and can make a real mode imaginary. At ζ = 0 the longitudinal modes have their shift for that direction. On a superlattice under 10 Å across, a low mode with * can be off by half or more, as one was in our test of HfVGe.", "Wavevectors q are in the reciprocal axes of the conventional cell.", "The remaining notes are on the crystal's structure and ground state.", "r²SCAN puts Eu's filled 4f levels too high, which narrows the gap of a compound of divalent Eu or closes it, and its volume can be 5% too small. It also binds trivalent Eu too weakly, by about 0.6 eV for each Eu atom beyond its usual error, in our test against measurement.", "Beside the open 4f shell of trivalent Ce, Eu or Yb, the gap in r²SCAN usually opens at the 4f levels, and was 4 to 8 times too narrow in our tests on five oxides.", "r²SCAN can choose the wrong magnetic order, or give one to a crystal that really has none."], "caution": "The crystal's structure or ground state is in some doubt; see the notes after the results.", "values": {"has_imaginary_modes": false, "highest_frequency_cm-1": 539, "optical_frequencies_at_gamma_cm-1": [107, 107, 188, 231, 231, 237, 288, 288, 315, 371, 371, 407, 407, 427, 432], "highest_longitudinal_frequency_at_gamma_cm-1": 539, "frequencies_at_zone_boundary_cm-1": {"q = (0, 0, 3/2)": [60, 60, 92, 92, 110, 146, 230, 230, 285, 285, 313, 376, 376, 381, 404, 404, 426, 472], "q = (0, 1/2, 1)": [99, 101, 126, 129, 168, 188, 207, 211, 215, 295, 305, 317, 325, 360, 372, 405, 471, 511], "q = (1/2, 0, 1/2)": [102, 122, 134, 135, 179, 185, 197, 218, 234, 264, 280, 284, 340, 364, 395, 403, 474, 510]}, "dispersion_cm-1": {"(ζ, 0, 0)": {"ζ = 0": [0, 0, 0, 107, 107, 188, 231, 237, 288, 288, 289, 315, 371, 407, 407, 427, 432, 539], "ζ = 3/8*": [91, 100, 126, 149, 168, 178, 191, 218, 232, 283, 286, 306, 344, 363, 397, 403, 474, 512], "ζ = 3/4*": [78, 84, 114, 125, 154, 168, 204, 221, 225, 295, 296, 305, 349, 372, 397, 406, 469, 522], "ζ = 9/8*": [63, 64, 91, 102, 120, 167, 220, 227, 265, 286, 306, 324, 370, 389, 401, 404, 462, 497], "ζ = 3/2": [99, 101, 126, 129, 168, 188, 207, 211, 215, 295, 305, 317, 325, 360, 372, 405, 471, 511]}, "(ζ, ζ, 0)": {"ζ = 0": [0, 0, 0, 107, 107, 188, 231, 237, 288, 288, 289, 315, 371, 407, 407, 427, 432, 539], "ζ = 1/6*": [80, 83, 123, 135, 159, 178, 205, 207, 226, 289, 297, 326, 347, 363, 400, 414, 472, 514], "ζ = 1/4*": [103, 125, 130, 162, 172, 175, 189, 191, 214, 295, 298, 304, 334, 358, 383, 431, 476, 488], "ζ = 1/3*": [116, 120, 152, 165, 168, 178, 193, 206, 208, 276, 283, 298, 344, 366, 369, 452, 469, 471], "ζ = 1/2": [99, 101, 126, 129, 168, 188, 207, 211, 215, 295, 305, 317, 325, 360, 372, 405, 471, 511]}, "(0, 0, ζ)": {"ζ = 0": [0, 0, 0, 107, 107, 188, 231, 231, 288, 288, 315, 363, 371, 371, 407, 407, 427, 519], "ζ = 3/8*": [20, 20, 34, 106, 106, 184, 231, 231, 287, 287, 314, 366, 372, 372, 407, 407, 426, 513], "ζ = 3/4*": [39, 39, 66, 101, 101, 174, 230, 230, 286, 286, 313, 372, 373, 373, 406, 406, 424, 498], "ζ = 9/8*": [54, 54, 95, 96, 96, 158, 230, 230, 285, 285, 313, 375, 375, 379, 405, 405, 424, 481], "ζ = 3/2": [60, 60, 92, 92, 110, 146, 230, 230, 285, 285, 313, 376, 376, 381, 404, 404, 426, 472]}}, "density_of_states": {"bin_width_cm-1": 40, "percent_of_modes": [0, 2, 11, 10, 12, 13, 4, 13, 8, 9, 6, 5, 5, 1]}, "mean_frequency_cm-1": 267, "mean_frequency_by_element_cm-1": {"Eu": 143, "O": 387, "F": 271}, "debye_temperature_of_the_mean_frequency_K": 512, "widest_gap_cm-1": 0, "zero_point_energy_meV_per_atom": 49.7, "vibrational_free_energy_meV_per_atom": {"50 K": 49, "100 K": 48, "200 K": 36, "298 K": 16, "600 K": -86, "1000 K": -279}, "vibrational_entropy_J_per_K_mol_atoms": {"50 K": 1.4, "100 K": 6.0, "200 K": 15.9, "298 K": 23.8, "600 K": 39.8, "1000 K": 52.2}, "isochoric_heat_capacity_J_per_K_mol_atoms": {"50 K": 3.5, "100 K": 10.1, "200 K": 18.2, "298 K": 21.4, "600 K": 23.9, "1000 K": 24.6}, "isochoric_specific_heat_at_298_K_J_per_g_K": 0.343, "mean_on_site_force_constant_N_per_m": {"Eu": 217, "O": 149, "F": 88}, "rms_displacement_along_one_axis_at_298_K_Å": {"Eu": 0.062, "O": 0.076, "F": 0.088}, "rms_displacement_along_one_axis_at_0_K_Å": {"Eu": 0.03, "O": 0.055, "F": 0.06}, "rms_displacement_by_axis_at_298_K_Å": {"Eu": {"c": 0.063, "perpendicular to c": 0.062}, "O": {"c": 0.077, "perpendicular to c": 0.076}, "F": {"c": 0.087, "perpendicular to c": 0.089}}}, "structure": {"cell": {"a": 3.892, "c": 19.261}, "sites": [["Eu", "6c", 0, 0, 0.2421], ["O", "6c", 0, 0, 0.1224], ["F", "6c", 0, 0, 0.3705]], "relaxed_in": "r²SCAN", "starting_structure": "a calculated one from the Materials Project"}, "ground_state": {"method": "r²SCAN", "program": "dft", "energy_above_hull_meV_per_atom": 0, "magnetic_order": "antiferromagnetic", "kind_of_order_is_decided_in_this_method": false}, "notes_on_the_results": {"notes": ["The zone's boundary is listed only where a wave doubles the cell. The softest mode there has 90% of its kinetic energy on Eu, and moves the atoms mostly perpendicular to c. Eu moves furthest.", "The spectrum has no gap wider than 6 cm⁻¹.", "The forces are those of its calculated antiferromagnetic order at 0 K.", "The remaining notes are on the crystal's structure and ground state.", "Its Eu has a moment of about 6 μB, which marks it as trivalent, or nearly so. The real trivalent ion has no moment in its ground state, since its orbital moment, which is left out here, cancels its spin. r²SCAN also puts its one empty majority-spin 4f level at or just above the Fermi level, which closes any real gap or makes it far too narrow.", "The magnetic order is undecided, since the lowest states are too close to rank with confidence.", "The gap depends on the order: in r²SCAN and on the same k-points, another state, with a net moment of 6.0 μB per formula unit, has a gap that is 0.15 eV narrower."]}, "run_times": {"this_property": ["r²SCAN single point, 22 runs (spin-polarised): from 12 s (12 atoms, 392 k-points) to 68 s (24 atoms, 196 k-points) on 16 vCPUs (AMD EPYC), summing to 18 min.", "PBEsol+U single point, 5 runs (12 atoms, spin-polarised): from 6 s (49 k-points, light settings) to 12 s (256 k-points) on 4 vCPUs (AMD EPYC), summing to 41 s.", "PBEsol+U search for the lowest filling of the orbitals, 2 runs (12 atoms, 16 k-points, spin-polarised, light settings): 5 to 10 s each on 4 vCPUs (AMD EPYC).", "PBEsol+U relaxation (12 atoms, 64 k-points, spin-polarised, 6 steps): 15 s on 4 vCPUs (AMD EPYC).", "PBEsol+U single point with band energies (12 atoms, 256 k-points, bands at 60 k-points, spin-polarised): 11 s on 16 vCPUs (AMD EPYC).", "PBEsol+U single point with band energies (12 atoms, 256 k-points, bands at 18 k-points, spin-polarised): 14 s on 4 vCPUs (AMD EPYC).", "PBEsol+U DFPT permittivity and Born charges with their ground state (12 atoms, 98 k-points, spin-polarised): 2.0 min on 16 vCPUs (AMD EPYC).", "phonopy, phonon spectrum and thermal properties from given force constants (6 atoms): 5 s on 4 vCPUs (Intel Xeon).", "phonopy, phonon density of states from given force constants (6 atoms): 3 s on 4 vCPUs (Intel Xeon).", "phonopy, phonon dispersion from given force constants (6 atoms): 1 s on 4 vCPUs (Intel Xeon).", "Together these used 5.6 vCPU-hours."]}}